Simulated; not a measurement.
{"material": "amorphous Sc₁O₀.₉₁N₀.₃₉ on monolayer WSe₂", "family": "amorphous insulators on monolayer channels", "design": {"channel": "WSe2", "host": "Sc", "guest": null, "share": 0.1, "nitrogen": 0.3}, "what": "one periodic stack of amorphous Sc₁O₀.₉₁N₀.₃₉ and monolayer WSe₂, with two interfaces", "formula": "Sc57W12H8N23O55Se24", "method": "A stack is periodic, with one perfect trigonal prismatic sheet of 12 formula units between the two faces of a film of the insulator. The film was melted and quenched alone by the learned potential PET-MAD, with every mass set to 25 u, and four hydrogens on each face, which extra anions balance (two H₂O in an oxide). Restraints kept it within 21 Å, the anions apart, and each hydrogen on an anion near its face. That potential, with D3's dispersion, laid the sheet on the film and set the stack's height. Then r²SCAN+rVV10 relaxed its atoms for up to about eight steps at Γ, and r²SCAN at one other k-point lined up the sheet and the film's middle by the potentials at their atoms. The insulator's edges are medians over 6 cells of the glass alone, which PET-MAD quenched and r²SCAN relaxed. They are from PBE0 with 1/ε∞ of exact exchange, in one snapshot of PET-MAD's zero-point and 300 K vibrations. The sheet is cut from the 2H crystal, as r²SCAN+rVV10 relaxes that. Its edges are the free sheet's in HSE06, each moved as spin–orbit coupling moves r²SCAN's. The code is our DFT code, but for the crystal, the spin–orbit shifts and the glass's ε∞, which are VASP's.", "check_against_measurements": {"summary": "This method failed its check, against 20 barriers for holes by photoemission on MoS₂ and WS₂ of one or more layers. A change of insulator was 1.31 eV off (root mean square), where 0.5 was allowed and predicting no change gives 1.28. The values were 1.0 eV off, and the worst, one each of TiO₂ and ZnO, 2.5 eV. Three changes of channel on silica were 0.95 eV off, against 0.57. Six conduction edges by internal photoemission were from 0.4 eV too low to 1.4 eV too high. These figures are from before hydrogen was tethered to the anions in the melt. The channel's gap, which the barrier for electrons subtracts, is unchecked, as are the density, the permittivity and the bonds.", "properties": {}}, "caveats": ["The barriers rest on the dipoles of the film's faces, which the potential and the assumed amount of hydrogen set, and the standard errors leave that out. The potential feels no long-range field, and nothing keeps a film unpolarised. So a stack's barriers are for the film's middle, between faces whose own can differ by 2 eV. An insulator that is grown on a sheet may meet it quite differently, and its screening of the sheet's gap isn't included.", "A stack has a gap if r²SCAN gives it over 0.3 eV at its one k-point. The others are averaged in, and the mean is unsound if they are the majority.", "By our own rule, a cell is partly crystallised if its cations' strongest Bragg peak is over half a perfect crystal's. Glassy ones have 0.15 to 0.4 of it, and some lie between.", "The hybrid's gaps of these glasses can miss those of real films by about 2 eV either way. Silica's is 9.9 eV against a measured 8.9 (Afanas'ev and Stesmans, 2000).", "The quick quench leaves defects in some films, such as molecules of water, or silicon with under four anions."], "this_stack": {"electron_barrier_ev": 1.962, "hole_barrier_ev": 0.243, "r2scan_gap_at_one_k_point_ev": 1.391}, "mean_of_all_stacks": {"electron_barrier_ev": 1.882, "hole_barrier_ev": 0.324, "percent_with_a_gap": 100.0}, "partly_crystallised": false, "strongest_bragg_peak_of_the_cations": 0.365, "closest_pair_across_without_hydrogen": {"atoms": "Se–N", "angstrom": 2.93}, "hydrogens_on_no_anion": 0, "quench_ps": 13.8, "structure_from_learned_potential": {"lattice_angstrom": [[11.424, 0.0, 0.0], [-5.712, 9.894, 0.0], [0.0, 0.0, 24.158]], "sites_fractional": [["W", 0.1742, 0.678, 0.0632], ["Se", 0.8382, 0.347, 0.9959], ["Se", 0.8399, 0.3447, 0.133], ["W", 0.3383, 0.0106, 0.0624], ["Se", 0.005, 0.6755, 0.9949], ["Se", 0.0092, 0.6824, 0.1314], ["W", 0.1718, 0.179, 0.0614], ["Se", 0.8366, 0.8424, 0.9937], ["Se", 0.8391, 0.8457, 0.1312], ["W", 0.3408, 0.51, 0.0636], ["Se", 0.0046, 0.1788, 0.9929], ["Se", 0.0044, 0.1766, 0.1303], ["W", 0.5058, 0.8443, 0.0621], ["Se", 0.1755, 0.5112, 0.9961], ["Se", 0.1735, 0.5106, 0.1319], ["W", 0.5023, 0.3422, 0.0652], ["Se", 0.1719, 0.0107, 0.9928], ["Se", 0.17, 0.0126, 0.1292], ["W", 0.6711, 0.6769, 0.0637], ["Se", 0.3409, 0.3447, 0.9934], ["Se", 0.335, 0.3421, 0.133], ["W", 0.8375, 0.0109, 0.0618], ["Se", 0.5057, 0.6762, 0.9938], ["Se", 0.5057, 0.6788, 0.1323], ["W", 0.6716, 0.1771, 0.0638], ["Se", 0.3381, 0.8438, 0.9932], ["Se", 0.34, 0.8444, 0.1312], ["W", 0.8383, 0.5117, 0.0652], ["Se", 0.506, 0.1792, 0.995], ["Se", 0.5035, 0.1747, 0.1328], ["W", 0.0046, 0.8452, 0.0618], ["Se", 0.6684, 0.5061, 0.9978], ["Se", 0.6707, 0.511, 0.1338], ["W", 0.006, 0.3447, 0.0632], ["Se", 0.6713, 0.0125, 0.9931], ["Se", 0.6721, 0.0096, 0.1317], ["O", 0.0602, 0.1111, 0.2583], ["O", 0.1691, 0.6059, 0.5292], ["Sc", 0.7455, 0.1737, 0.3374], ["Sc", 0.1994, 0.9593, 0.6038], ["Sc", 0.1418, 0.959, 0.7549], ["Sc", 0.1913, 0.7345, 0.7577], ["Sc", 0.4427, 0.984, 0.6589], ["Sc", 0.0093, 0.6661, 0.5368], ["Sc", 0.9736, 0.4011, 0.532], ["N", 0.1295, 0.8212, 0.8218], ["Sc", 0.8987, 0.9268, 0.5056], ["O", 0.581, 0.1845, 0.7129], ["O", 0.9997, 0.9982, 0.7795], ["Sc", 0.9813, 0.3732, 0.6603], ["Sc", 0.743, 0.1333, 0.7122], ["N", 0.5943, 0.3703, 0.5484], ["Sc", 0.594, 0.9768, 0.5013], ["O", 0.7583, 0.9666, 0.4756], ["O", 0.1182, 0.5838, 0.2502], ["O", 0.3221, 0.9336, 0.7279], ["O", 0.8719, 0.2346, 0.2675], ["N", 0.5846, 0.6116, 0.616], ["N", 0.078, 0.4932, 0.8757], ["N", 0.7413, 0.4933, 0.6625], ["O", 0.9057, 0.6102, 0.2555], ["N", 0.6643, 0.8473, 0.8301], ["Sc", 0.0943, 0.7922, 0.3835], ["O", 0.619, 0.9387, 0.5816], ["Sc", 0.7203, 0.0516, 0.8482], ["Sc", 0.4004, 0.8545, 0.3732], ["N", 0.1357, 0.0501, 0.671], ["N", 0.3128, 0.6698, 0.7894], ["O", 0.5523, 0.0072, 0.8099], ["O", 0.7597, 0.8332, 0.6859], ["O", 0.0528, 0.8759, 0.3134], ["O", 0.8427, 0.7204, 0.5274], ["O", 0.7151, 0.3427, 0.3029], ["Sc", 0.2923, 0.8977, 0.4908], ["Sc", 0.9268, 0.4338, 0.2652], ["O", 0.2687, 0.2705, 0.5683], ["O", 0.5334, 0.4844, 0.3255], ["O", 0.6646, 0.6039, 0.421], ["Sc", 0.3841, 0.4777, 0.5999], ["O", 0.8012, 0.2779, 0.4085], ["Sc", 0.8868, 0.1663, 0.448], ["Sc", 0.9544, 0.6172, 0.6711], ["N", 0.7382, 0.6682, 0.7779], ["Sc", 0.034, 0.2423, 0.3124], ["Sc", 0.7113, 0.5641, 0.5808], ["Sc", 0.6884, 0.4778, 0.3572], ["O", 0.0954, 0.755, 0.4669], ["Sc", 0.2811, 0.5324, 0.7165], ["O", 0.941, 0.173, 0.6792], ["Sc", 0.5064, 0.8151, 0.7745], ["N", 0.9296, 0.0075, 0.5851], ["Sc", 0.4315, 0.3488, 0.8039], ["O", 0.06, 0.367, 0.4629], ["O", 0.0155, 0.7612, 0.7283], ["N", 0.1254, 0.5796, 0.6919], ["N", 0.9648, 0.8761, 0.4243], ["O", 0.4992, 0.6684, 0.72], ["O", 0.873, 0.1036, 0.3635], ["N", 0.4233, 0.8252, 0.4592], ["Sc", 0.8016, 0.873, 0.7684], ["N", 0.8574, 0.4837, 0.8049], ["Sc", 0.9335, 0.893, 0.6453], ["O", 0.3621, 0.6302, 0.6297], ["Sc", 0.4658, 0.1064, 0.7819], ["Sc", 0.3372, 0.3463, 0.3581], ["O", 0.5956, 0.3462, 0.4175], ["O", 0.2761, 0.9681, 0.4083], ["Sc", 0.3027, 0.618, 0.4654], ["Sc", 0.4561, 0.1506, 0.3963], ["O", 0.0317, 0.3066, 0.5861], ["Sc", 0.3907, 0.1955, 0.5308], ["O", 0.427, 0.7195, 0.3335], ["Sc", 0.9126, 0.9325, 0.3514], ["Sc", 0.1014, 0.1886, 0.6196], ["Sc", 0.8135, 0.106, 0.5844], ["N", 0.8798, 0.4976, 0.4896], ["N", 0.2121, 0.0105, 0.5238], ["O", 0.5068, 0.3976, 0.7272], ["O", 0.7556, 0.2163, 0.6329], ["Sc", 0.2187, 0.5756, 0.3212], ["Sc", 0.6303, 0.5973, 0.7027], ["N", 0.3325, 0.2623, 0.4531], ["Sc", 0.4954, 0.4636, 0.4635], ["Sc", 0.1978, 0.3092, 0.4965], ["O", 0.228, 0.399, 0.3115], ["Sc", 0.8514, 0.6701, 0.4476], ["O", 0.3066, 0.1584, 0.7695], ["O", 0.1314, 0.1417, 0.3598], ["O", 0.4176, 0.1488, 0.6248], ["Sc", 0.9442, 0.3587, 0.8076], ["N", 0.7893, 0.2028, 0.5167], ["N", 0.5706, 0.2967, 0.8208], ["Sc", 0.2592, 0.5127, 0.8408], ["O", 0.221, 0.7773, 0.3259], ["N", 0.2529, 0.3514, 0.6735], ["Sc", 0.7378, 0.3971, 0.8715], ["O", 0.5739, 0.9341, 0.6972], ["O", 0.3793, 0.1967, 0.3301], ["O", 0.0374, 0.1245, 0.4774], ["Sc", 0.9809, 0.4776, 0.4127], ["O", 0.1846, 0.6107, 0.4024], ["O", 0.0107, 0.4189, 0.3358], ["Sc", 0.1567, 0.0605, 0.4391], ["O", 0.5457, 0.0521, 0.3589], ["Sc", 0.0517, 0.1845, 0.7472], ["Sc", 0.5707, 0.7819, 0.6409], ["Sc", 0.2156, 0.6609, 0.6098], ["O", 0.3946, 0.5182, 0.4103], ["O", 0.4948, 0.1044, 0.4856], ["O", 0.367, 0.5033, 0.516], ["Sc", 0.6312, 0.2949, 0.6256], ["O", 0.8561, 0.3355, 0.7269], ["O", 0.7397, 0.7915, 0.3295], ["O", 0.904, 0.5971, 0.3785], ["Sc", 0.5612, 0.6609, 0.3563], ["Sc", 0.7024, 0.3904, 0.7475], ["O", 0.4391, 0.5022, 0.8479], ["O", 0.0092, 0.7713, 0.6134], ["N", 0.3095, 0.8648, 0.5994], ["N", 0.7832, 0.6108, 0.8847], ["O", 0.8013, 0.2518, 0.8671], ["Sc", 0.9117, 0.6788, 0.8134], ["Sc", 0.3334, 0.2278, 0.6865], ["N", 0.1416, 0.3696, 0.784], ["O", 0.9785, 0.5173, 0.6019], ["Sc", 0.1141, 0.7587, 0.2589], ["O", 0.8454, 0.1179, 0.7815], ["Sc", 0.698, 0.3079, 0.4828], ["Sc", 0.1994, 0.0669, 0.2955], ["O", 0.2513, 0.9613, 0.2387], ["Sc", 0.6388, 0.6563, 0.851], ["H", 0.6428, 0.3092, 0.2761], ["H", 0.3367, 0.9956, 0.2202], ["H", 0.8406, 0.6401, 0.2563], ["H", 0.0271, 0.0987, 0.2208], ["H", 0.0808, 0.5823, 0.8832], ["H", 0.1747, 0.845, 0.8597], ["H", 0.8245, 0.655, 0.9217], ["H", 0.0335, 0.4341, 0.9094]]}, "structure_after_r2scan": {"lattice_angstrom": [[11.424, 0.0, 0.0], [-5.712, 9.894, 0.0], [0.0, 0.0, 24.158]], "sites_fractional": [["W", 0.2169, 0.7519, 0.0682], ["Se", 0.8805, 0.4203, 0.0001], ["Se", 0.8824, 0.4172, 0.1376], ["W", 0.3825, 0.0858, 0.068], ["Se", 0.0473, 0.751, 1.0], ["Se", 0.0503, 0.7529, 0.137], ["W", 0.2156, 0.2535, 0.0678], ["Se", 0.8813, 0.9176, 1.0], ["Se", 0.8837, 0.9208, 0.1381], ["W", 0.3836, 0.5859, 0.0685], ["Se", 0.0486, 0.2525, 0.9986], ["Se", 0.0499, 0.2541, 0.1375], ["W", 0.5502, 0.9187, 0.0678], ["Se", 0.2181, 0.5867, 0.9991], ["Se", 0.2176, 0.5855, 0.1371], ["W", 0.5478, 0.4181, 0.0704], ["Se", 0.2154, 0.0858, 0.9988], ["Se", 0.2169, 0.0889, 0.1367], ["W", 0.715, 0.7527, 0.0706], ["Se", 0.3841, 0.4194, 0.9993], ["Se", 0.3803, 0.4185, 0.1385], ["W", 0.8827, 0.0866, 0.0685], ["Se", 0.551, 0.7517, 0.9993], ["Se", 0.5476, 0.7527, 0.1386], ["W", 0.7149, 0.2505, 0.0687], ["Se", 0.3827, 0.9189, 0.9986], ["Se", 0.3848, 0.919, 0.1363], ["W", 0.8804, 0.5854, 0.0702], ["Se", 0.55, 0.2542, 0.9995], ["Se", 0.5484, 0.25, 0.1384], ["W", 0.05, 0.9203, 0.0686], ["Se", 0.7123, 0.5854, 0.0032], ["Se", 0.714, 0.5851, 0.1402], ["W", 0.0503, 0.4198, 0.068], ["Se", 0.7161, 0.0851, 0.9988], ["Se", 0.7155, 0.0844, 0.1378], ["O", 0.0324, 0.0817, 0.2595], ["O", 0.159, 0.5861, 0.5259], ["Sc", 0.732, 0.1575, 0.3369], ["Sc", 0.1869, 0.9407, 0.6026], ["Sc", 0.132, 0.9398, 0.7531], ["Sc", 0.1818, 0.7166, 0.755], ["Sc", 0.4352, 0.9632, 0.6536], ["Sc", 0.996, 0.6485, 0.5354], ["Sc", 0.9649, 0.3848, 0.5303], ["N", 0.1198, 0.8027, 0.8202], ["Sc", 0.8881, 0.9089, 0.5049], ["O", 0.5721, 0.1666, 0.7091], ["O", 0.9905, 0.9811, 0.7759], ["Sc", 0.9692, 0.3544, 0.6588], ["Sc", 0.7346, 0.113, 0.7099], ["N", 0.5805, 0.3545, 0.5463], ["Sc", 0.5816, 0.9603, 0.5007], ["O", 0.7477, 0.9509, 0.4764], ["O", 0.1025, 0.5679, 0.2486], ["O", 0.3127, 0.9148, 0.7234], ["O", 0.8602, 0.2218, 0.2651], ["N", 0.5758, 0.5944, 0.6144], ["N", 0.0748, 0.465, 0.8791], ["N", 0.7338, 0.4747, 0.6608], ["O", 0.8905, 0.5963, 0.2533], ["N", 0.6536, 0.8264, 0.83], ["Sc", 0.0841, 0.7744, 0.383], ["O", 0.6023, 0.9251, 0.5825], ["Sc", 0.7081, 0.033, 0.8449], ["Sc", 0.3883, 0.8375, 0.3724], ["N", 0.1253, 0.0334, 0.6699], ["N", 0.3009, 0.6502, 0.7877], ["O", 0.5396, 0.986, 0.8074], ["O", 0.7471, 0.8136, 0.6855], ["O", 0.0399, 0.8584, 0.3126], ["O", 0.8317, 0.7025, 0.5251], ["O", 0.7022, 0.3258, 0.3025], ["Sc", 0.2796, 0.8764, 0.491], ["Sc", 0.9121, 0.4196, 0.2663], ["O", 0.2584, 0.2532, 0.5659], ["O", 0.5206, 0.4656, 0.3238], ["O", 0.6524, 0.5858, 0.4192], ["Sc", 0.3755, 0.4599, 0.5975], ["O", 0.7899, 0.2607, 0.4074], ["Sc", 0.8758, 0.1487, 0.4468], ["Sc", 0.947, 0.6013, 0.6685], ["N", 0.7305, 0.6506, 0.7771], ["Sc", 0.0197, 0.2266, 0.3105], ["Sc", 0.7026, 0.5472, 0.5793], ["Sc", 0.6769, 0.462, 0.356], ["O", 0.0831, 0.7359, 0.4653], ["Sc", 0.2709, 0.5118, 0.714], ["O", 0.9298, 0.1531, 0.6771], ["Sc", 0.4944, 0.7942, 0.7726], ["N", 0.9172, 0.9874, 0.5843], ["Sc", 0.4223, 0.3282, 0.8002], ["O", 0.0496, 0.3496, 0.4606], ["O", 0.0052, 0.7417, 0.727], ["N", 0.1141, 0.56, 0.6897], ["N", 0.9546, 0.8589, 0.4224], ["O", 0.4876, 0.6464, 0.719], ["O", 0.8605, 0.0875, 0.3617], ["N", 0.4132, 0.8074, 0.4577], ["Sc", 0.7927, 0.8577, 0.7675], ["N", 0.8525, 0.4634, 0.8042], ["Sc", 0.9225, 0.876, 0.6456], ["O", 0.3529, 0.6119, 0.6282], ["Sc", 0.4553, 0.0851, 0.7772], ["Sc", 0.3239, 0.3284, 0.3563], ["O", 0.5838, 0.3292, 0.4159], ["O", 0.2648, 0.9485, 0.4076], ["Sc", 0.2927, 0.5988, 0.463], ["Sc", 0.442, 0.1335, 0.396], ["O", 0.0179, 0.2863, 0.5842], ["Sc", 0.3801, 0.1765, 0.5302], ["O", 0.4146, 0.7008, 0.3321], ["Sc", 0.9007, 0.9162, 0.3496], ["Sc", 0.0907, 0.1705, 0.6163], ["Sc", 0.803, 0.0895, 0.5826], ["N", 0.8681, 0.4802, 0.4878], ["N", 0.1981, 0.9911, 0.5222], ["O", 0.4977, 0.3781, 0.7241], ["O", 0.7488, 0.2027, 0.6313], ["Sc", 0.2072, 0.5597, 0.3193], ["Sc", 0.6217, 0.5794, 0.702], ["N", 0.3224, 0.2415, 0.4509], ["Sc", 0.4865, 0.4432, 0.4623], ["Sc", 0.1881, 0.2922, 0.4938], ["O", 0.2145, 0.3812, 0.3088], ["Sc", 0.841, 0.6541, 0.4455], ["O", 0.2963, 0.1389, 0.7673], ["O", 0.1208, 0.1269, 0.3585], ["O", 0.406, 0.1274, 0.6215], ["Sc", 0.9361, 0.3346, 0.8065], ["N", 0.7784, 0.1871, 0.5151], ["N", 0.563, 0.2772, 0.8176], ["Sc", 0.251, 0.4917, 0.8379], ["O", 0.2108, 0.7619, 0.3236], ["N", 0.2382, 0.3285, 0.6724], ["Sc", 0.7288, 0.3743, 0.8691], ["O", 0.5628, 0.9136, 0.6963], ["O", 0.3658, 0.177, 0.3282], ["O", 0.0269, 0.1069, 0.4764], ["Sc", 0.9701, 0.4603, 0.4116], ["O", 0.1741, 0.5956, 0.4002], ["O", 0.9996, 0.402, 0.3348], ["Sc", 0.1459, 0.0411, 0.439], ["O", 0.5336, 0.0357, 0.3581], ["Sc", 0.0529, 0.1689, 0.7412], ["Sc", 0.5614, 0.7637, 0.6401], ["Sc", 0.205, 0.64, 0.6066], ["O", 0.3813, 0.4975, 0.4086], ["O", 0.4826, 0.0862, 0.4851], ["O", 0.3582, 0.4854, 0.514], ["Sc", 0.6214, 0.2766, 0.6242], ["O", 0.8465, 0.314, 0.7266], ["O", 0.7288, 0.7704, 0.3277], ["O", 0.893, 0.5791, 0.3764], ["Sc", 0.5488, 0.6419, 0.3552], ["Sc", 0.6969, 0.3712, 0.7449], ["O", 0.4288, 0.4815, 0.8447], ["O", 0.9951, 0.754, 0.6118], ["N", 0.2948, 0.8438, 0.5948], ["N", 0.7702, 0.5851, 0.8849], ["O", 0.7931, 0.2322, 0.8687], ["Sc", 0.9032, 0.6579, 0.8123], ["Sc", 0.3243, 0.2085, 0.6839], ["N", 0.1322, 0.3505, 0.7811], ["O", 0.971, 0.5016, 0.5992], ["Sc", 0.0977, 0.7439, 0.2593], ["O", 0.8323, 0.097, 0.78], ["Sc", 0.6868, 0.2914, 0.4813], ["Sc", 0.1844, 0.0504, 0.2949], ["O", 0.2356, 0.9448, 0.236], ["Sc", 0.628, 0.6347, 0.8485], ["H", 0.6258, 0.289, 0.2774], ["H", 0.3303, 0.9728, 0.2336], ["H", 0.8277, 0.6276, 0.2608], ["H", 0.9828, 0.0492, 0.2255], ["H", 0.0729, 0.5522, 0.8851], ["H", 0.1702, 0.8277, 0.8571], ["H", 0.8317, 0.6374, 0.9173], ["H", 0.0224, 0.4029, 0.911]]}, "definitions": "The barrier for holes is the channel's valence edge less the insulator's, and that for electrons is the insulator's conduction edge less the channel's. By our own rule, the glass's valence edge passes over one filled level for every 20 anions, which in oxides usually puts it 0.2 to 0.7 eV under the highest, and with nitrogen can put it further. Its conduction edge passes over up to as many empty levels that are spread over fewer than ten atoms.", "run_times": ["r²SCAN and HSE06 on the channel in our DFT code, 2 runs (3 to 12 atoms): 24 to 45 s each on 16 vCPUs (AMD EPYC, Intel Xeon).", "melt, quench and vibrations of the glass with PET-MAD, 6 runs (106 atoms): 2,208 to 2,354 s each on 4 vCPUs (AMD EPYC).", "r²SCAN relaxation of the glass in our DFT code, 6 runs (106 atoms): 88 to 335 s each on 16 vCPUs (AMD EPYC, Intel Xeon).", "levels of the glass in our DFT code, once with HSE06 and twice with dielectric-dependent PBE0, 6 runs (106 atoms): 229 to 548 s each on 16 vCPUs (AMD EPYC, Intel Xeon).", "melt and quench of the film with PET-MAD, 16 runs (143 atoms): 2,053 to 2,684 s each on 4 vCPUs (AMD EPYC).", "relaxation of the sheet on the film with PET-MAD and D3, 16 runs (179 atoms): 189 to 720 s each on 4 vCPUs (AMD EPYC).", "r²SCAN+rVV10 relaxation of the stack in our DFT code, 16 runs (179 atoms): 80 to 306 s each on 16 vCPUs (AMD EPYC, Intel Xeon)."]}